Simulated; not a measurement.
{"film": "RhAl", "face": "RhAl(110)", "precursor": "[RhCl(PF3)2]2", "co_reactants": ["Al(N(CH3)2)3", "H2"], "about": "A calculated cycle of thermal atomic layer deposition (ALD), in growth on one face of the film itself, so it says nothing of nucleation on another material. Its values are calculated, and use a measurement only where they say so. The precursor and the process may never have been tried, and volatility wasn't calculated. * marks an adsorbed species, (g) a gas and (s) a solid. Formulas show which atoms are joined, and no multiple bonds.", "caveat": "In rev-vdW-DF2's tests of this slab with Cl, CO and an adatom, a finer k-mesh than the energies' moved an energy of adsorption by up to 0.04 eV (2.3%), a wider cell (where the site was the same) by 0.009 eV (0.5%), and more held layers by 0.06 eV (3.7%), where the percentages are of those energies' mean size.", "series": ["Thermal ALD on RhAl(110) with Al(N(CH3)2)3 and then H2, in which the metal's precursor changes", "Thermal ALD on RhAl(110) from [RhCl(PF3)2]2, in which the co-reactant changes", "Thermal ALD from [RhCl(PF3)2]2 and Al(N(CH3)2)3 and then H2, in which the film or its face changes"], "conditions": "[RhCl(PF3)2]2 at 10 Pa for 2 s, then Al(N(CH3)2)3 at 100 Pa for 10 s, then H2 at 100 Pa for 10 s, each followed by 5 s in vacuum. Single RhCl(PF3)2 units are in equilibrium with larger molecules, which are taken to land as such units with no barrier. Single Al(N(CH3)2)3 units are in equilibrium with larger molecules, which are taken to land as such units with no barrier.", "method": {"slab": "The slab was cut from the crystal at rev-vdW-DF2's lattice (a = 2.990 Å), and is 6.4 Å thick, with its lowest 50% of atoms held and Al and Rh outermost. In rev-vdW-DF2 it had the lowest surface energy of 8 endings of 5 low-index faces that aren't polar, each in its smallest cell, at chemical potentials midway between those of the film's equilibria with its two neighbouring solids.", "dft": "Plane-wave PAW DFT in our DFT code. Each adsorbed fragment and each step was calculated alone on a slab about 11 to 14 Å wide. Learned potentials proposed poses and paths, and rev-vdW-DF2 gave the structures and the adsorbates' harmonic vibrations. r²SCAN+rVV10, optB88-vdW and RPBE are single points on those. optB88-vdW is close kin to rev-vdW-DF2, so their agreement shows little. RPBE has no dispersion, and can leave a molecule unbound on those structures, which acts as a false barrier to its landing, so its kinetics means little for bulky precursors.", "network": "The steps were listed by rule: the loss of each ligand, the scissions of small fragments, chosen transfers of H and of ligands, and the ways to volatile products. A step outside that list may be faster. A metal complex or silane that any of our cycles doses is taken only in the pose in which it lands, even where a step makes it on the face. Some have a form that is lower by 0.2 to about 2 eV, so such a step can be far too slow. A larger ligand breaks down only by the one or two routes that a rough search with the learned potential PET-MAD found easiest, and takes H in one order. That choice matters: for one Ru precursor, adding other cycles' carbon fragments cut the growth 7 to 600 times, and the precursor's own deposition thousands of times. The co-reactant by itself runs on all this cycle's steps, which depend on the precursor's ligands, so its own deposit, and whether growth counts as self-limited, can differ greatly between cycles on one face.", "rates": "Harmonic transition-state theory, on the adsorbates' own modes less a saddle's lowest, with those under 50 cm⁻¹ raised to that, and ideal gases with their full entropy. There's no tunnelling, and equivalent paths count once. Diffusion and a molecule's landing in its adsorbed state are assumed to have no barrier. An atom joins or leaves a solid, with no barrier, as a bare adatom. On a flat face a lone one usually lies well above the solid, so the last ligand may leave more easily at a real step or island. A metal atom can also do so with one of the face's O, as at a kink, and in a further run with one halogen. Either can give etching, which may or may not be real. Where DFT's layers of a compound film's own elements, or of Al or Zn, gather into islands, atoms also pass straight between those and the solids, which can speed etching as well as growth, though a step's values are a lone adatom's. Other atoms first have to leave theirs.", "simulation": "Our own mean-field rate equations, with 15 sites a nm² and nothing fitted to measurements, ran from the clean face for up to 100 cycles. Residues can go on building up for thousands, so even a growth that isn't marked as still changing may later fall, or stop. By-products never return, one with a metal, Si or B but no C or H leaves no faster than its vapour pressure in that functional allows (where it isn't also a reactant, and the calculated solids and 100 Pa of O2 can make it up; RPBE's is often many powers of ten above the others', and can give false etching), and the face keeps its structure. In a cycle, residues stay on top and block the face, and a solid that their chemical potentials favour is only noted. The precursor was also run by itself, on the steps that all its cycles on this face share, and once more with its metal's carbides, nitrides, oxides and phosphides free to grow and one atomic layer of the film within reach. Any carbon of its own can also become graphite, with no barrier, in a third such run, and in no other. In those three its own O, and its N except on a nitride, are crowded as its other fragments are. No other solid has a surface of its own, so the model can miss the growth of an oxide that ends a real window. The cycles ended sooner only where they repeated exactly, or were very slow to integrate. Any others are marked as still changing if their deposit varied by over 5% plus 0.005 atoms a nm² in the last 30, unless they swing. A swing's mean can depend on the time steps. The metal and each calculated compound of the film's two elements can grow, with no barrier to nucleation or to mixing, though a bare metal atom reaches a compound only through its pure solid, and one atomic layer of the earlier film can react in each cycle, or in the whole of a reactant's run by itself. Many windows rest on that depth. Bare foreign adatoms that are under 1e-20 a site name no solid, unless the face also holds islands of them, or bare carbon chains. A gas whose solids weren't calculated is assumed to have another halide's vapour pressure: RhCl3 takes RhI3's. In rev-vdW-DF2 at 300 °C, 37 pairs of one metal's like chlorides, bromides and iodides, of which at least one was under 100 Pa, differed by a mean 0.8 powers of ten (6% of the free energy of vaporisation), and Mo's and Rh's fluorides by up to 4.", "crowding": "A fragment's binding weakens as in DFT's layers of it, or of one with the same two or more atoms other than H, and steeply beyond the densest, which a small cell can make too sharp for a large ligand. Any other, and NH3, is raised by the layer's spreading pressure times its van der Waals footprint, and if it's volatile by at most its binding. Any attraction in DFT's layers is left out, unless single atoms gather into islands. A gas with a calculated vapour pressure counts as volatile above 1e-4 Pa, a sharp switch that can itself start or stop the growth. Only this cycle's own layers lend their curves, so another cycle on this face may crowd the same fragment differently. A molecule that may lie on top of the layer takes almost no room, so one that evaporates slowly can pile up past a layer. A metal complex's saddle is raised as its reactants are, and any other by the mean of its two sides. There are no hydrogen bonds between unlike species, so NH3 and H2O are hindered too much. In 5678 of our rev-vdW-DF2 calculations of a fragment or a saddle in a layer of another, made after this rule was chosen, the mean rise was 0.52 eV, and 0.80 eV by this rule, whose mean error was 0.50 eV (77% of the rises' mean size). 40% of those layers were of O, CO, Cl or F, and 75% on pure metals. A full layer can jam, since a step's products need their whole size in it, which can give a false lack of growth. Growth can be very sensitive to those sizes: making one residue 7% smaller cut one cycle's a hundredfold, and giving fragments that differ only in H their own sizes, in place of one, moved some onsets by over 200 K, in several functionals alike. The model also assumes that H crowds only H, that bare metal atoms crowd only each other, that a co-reactant's own O, N, halogen, Si, B, Al or Zn species crowd only each other (but for O beside a halide or oxide precursor), and that all the rest crowd each other. In DFT's layers those groups do crowd each other. The assumption stands in for a real layer's defects and for reactions on top of it, so the groups' amounts can add up to more than a real face holds. One further run has a single group. Where a layer was calculated in two cells, and its lone fragment binds more strongly in the wider one than in the narrower, that gain is left out, as is any smaller repulsion."}, "checks_against_measurements": ["This model missed our pass mark against published processes (70% of each outcome right, and temperatures within 50 K, better than guessing their median and 75% in order). So did an earlier version, whose cases guided its changes. It ran at its own doses, on flat faces, and is fitted to no case, but wasn't built blind to any. Growth counted, self-limited or not, at any temperature that the paper tried, unless one foreign solid stayed favoured. The figures are rev-vdW-DF2's. Its new cases are too few for a pass. Of 6 processes that grew the metal, it grew it in 3, but all of those are just old cases with one more dose. In 6 that grew an oxide or a nitride, it grew no metal, but nothing else either. For 7 precursors, its temperatures of decomposition were a mean 219 K from the published ones (42% of the absolute temperature; +162 K with its sign), or 120 K (23%; +40 K) if their carbon can become graphite, against 85 K for guessing their median. Many of the published ones are only upper bounds, and one is disputed. On the old cases, which are no test of the changes, it grew the metal in 19 of the 24 that did (RPBE in 4, and rev-vdW-DF2 in 2 if every adsorbate crowds every other), and wrongly in 3 of the 11 that didn't. It was off by 78 K (16%; +58 K) in 18 lowest reported temperatures of growth, against 47 K for guessing, and by 267 K (50%; +255 K) in 8 of decomposition, or 126 K (24%; +37 K) with graphite, against 86 K. Temperatures outside 50 to 650 °C count as those ends, and without graphite 9 of the 15 precursors didn't decompose below 650 °C. Most of the processes that grew the metal burn the ligands of Ru, Rh or Ir, and none confirms the model's growth from a chloride, or of a silicide or an aluminide.", "Against the tabulated enthalpies of 26 whole reactions of 12 precursors (halides, carbonyls and RuO₄), for each molecule of precursor, the mean absolute error was 1.57 eV (47% of the mean size) in rev-vdW-DF2, 1.59 (47%) in r²SCAN+rVV10, 1.94 (57%) in optB88-vdW and 1.76 (52%) in RPBE. Every one was too far uphill in every method, so the methods' spread doesn't show this error. VASP repeated three of them in all but RPBE, and was a further 0.05 to 0.36 eV uphill (2% to 13% of the error). In rev-vdW-DF2, 93 differences between them of over 0.3 eV (5.1 on average) were 15% off, and 95% had the right sign. So rev-vdW-DF2 missed our pass mark (0.5 eV and 15%). For 3 that burn two precursors' ligands, the mean absolute error was 5.53 eV (8.9% of the mean size) in rev-vdW-DF2, 4.46 (7.1%) in r²SCAN+rVV10, 5.67 (9.1%) in optB88-vdW and 4.88 (7.8%) in RPBE. So rev-vdW-DF2 missed our pass mark (the same).", "Against 15 barriers of small molecules on Ru, Rh, Ir and NiAl, derived from measurements (three are those of functionals that match molecular beams, one of them RPBE), the mean absolute error was 0.41 eV (46% of the mean size) in rev-vdW-DF2, 0.50 (55%) in r²SCAN+rVV10, 0.35 (39%) in optB88-vdW and 0.16 (18%) in RPBE. On average rev-vdW-DF2 put the 7 from the gas 0.56 eV (77%) too low, the 5 splittings on the surface 0.29 eV (31%) too low and the 3 recombinations 0.28 eV (22%) too high. In rev-vdW-DF2, 29 differences between them of over 0.2 eV (0.87 on average) were 58% off, and 86% had the right sign. So rev-vdW-DF2 missed our pass mark (0.2 eV and 25%, with differences under 50% off and 85% right in sign). RPBE met it. Trends between faces are barely tested. No measured case had a halogen, a precursor or a large ligand, or was on Mo or a silicide.", "Against 9 binding energies of H, O and small molecules on Ru, Rh and Ir, derived from measurements, the mean absolute error was 0.33 eV (29% of the mean size) in rev-vdW-DF2, 0.49 (43%) in r²SCAN+rVV10, 0.33 (29%) in optB88-vdW and 0.29 (25%) in RPBE. In rev-vdW-DF2, all of them were too strong. RPBE's error is mostly that of NH₃ and two alkanes, which it binds too weakly or not at all. In rev-vdW-DF2, 7 differences between them of over 0.2 eV (0.61 on average) were 25% off, and 100% had the right sign. So rev-vdW-DF2 missed our pass mark (0.2 eV and 25%, with differences under 50% off and 85% right in sign). Trends between faces are barely tested. No measured case had a halogen, a precursor or a large ligand, or was on Mo or a compound."], "this_network": {"fragments": 92, "steps": {"with a saddle": 132, "with no saddle on their lowest proposed path": 3, "with an estimated top": 6, "dropped, since a fragment of theirs falls apart by itself": 2}, "layers": 20}, "how_steps_are_given": "Each functional's list is the reaction energy and the barrier (electronic, in eV), and log10 of the rate constant per second at 200, 300 and 400 °C. All are for the bare face, and count from reactants that lie apart, so crowding changes them. A rate is the constant times each reactant's coverage, and a landing's is for one site at its dose's pressure. The bonds and the prefactor are rev-vdW-DF2's, and the prefactor goes with the electronic barrier at 300 °C. The lists of fastest steps rank only scissions, chosen transfers and desorption, and not additions or most other reverse steps, which may be faster.", "cycle": {"simulation": "rev-vdW-DF2's at 275 °C", "outcome": "self-limited growth", "its last cycle's balance for each Rh atom, to two figures, without traces but with side reactions, which an endless supply of gas can make huge": "0.13 [Al(N(CH3)2)3]2(g) + 1.1 Al(N(CH3)2)3(g) + 0.41 [RhCl(PF3)2]2(g) + 0.17 RhCl(PF3)2(g) → 0.99 RhAl(s) + 0.076 Al(N(CH3)2)2Cl(g) + 0.3 AlCl3(g) + 0.18 HN(CH3)2(g) + 2 PF3(g) + 3.6 CH3NCH2(g) + 0.08 C2H2(g) + 0.24 HCN(g) + 2.1 H2(g) + 0.053 CH4(g)", "route": "One closed route along that cycle's net flows, for one unit of RhAl. Others run beside it, so its net reaction needn't be the balance. On balance this route takes up no H2.", "net": {"reaction": "4/3 Al(N(CH3)2)3(g) + 1/2 [RhCl(PF3)2]2(g) → RhAl(s) + 1/3 AlCl3(g) + 2 PF3(g) + 4 CH3NCH2(g) + 2 H2(g)", "electronic energy, and free energy at 200, 300 and 400 °C with each gas at 1 bar, in eV": {"rev-vdW-DF2": [3.71, -1.91, -2.9, -3.88], "r²SCAN+rVV10": [4.61, -1.01, -2.0, -2.99], "optB88-vdW": [3.91, -1.71, -2.7, -3.68], "RPBE": [2.48, -3.13, -4.12, -5.11]}, "agreement": "The functionals agree on the sign at 300 °C, where they differ by up to 2.12 eV, or 72% of its mean size.", "by_other_methods": {"about": "Enthalpy at 298 K, partly from measurement. The gases and the solid's free atoms are in each method, in Gaussians, with rev-vdW-DF2's vibrations. The atoms condense by their elements' measured enthalpies of sublimation (CRC Handbook, 2000), and a compound forms from its elements in rev-vdW-DF2. It has no spin–orbit coupling, whose lowering of a heavy atom would put deposition further downhill. No rate or simulation uses it. Against the tabulated enthalpies of 12 reductions of gaseous halides and oxides by H₂, the mean absolute error was 0.46 eV (20% of the mean size) in ωB97M-V, 0.55 (23%) in ωB97M(2) and 0.35 (15%) in CCSD(T). So ωB97M-V missed our pass mark (0.5 eV and 15%). On the 26 reactions by which the slabs' methods were checked, the mean absolute error was 0.72 eV (21% of the mean size) in ωB97M-V, 0.85 (25%) in ωB97M(2) and 0.32 (9.4%) in CCSD(T). On the 3 that burn ligands, the mean absolute error was 1.68 eV (2.7% of the mean size) in ωB97M-V, 1.68 (2.7%) in ωB97M(2) and 0.32 (2.1%) in CCSD(T) (on the 1 that gave a value). No scored case had Rh or Ir.", "enthalpy_at_25_°C_eV": {"ωB97M-V": 3.13, "ωB97M(2)": 3.63}}}, "doses": [{"dose": "[RhCl(PF3)2]2", "sum": "1/2 [RhCl(PF3)2]2(g) + 1/3 Al* → Rh(s) + 1/3 AlCl3(g) + 2 PF3(g)", "steps": [{"step": "[RhCl(PF3)2]2(g) → 2 RhCl(PF3)2*", "times": "1/2", "rev-vdW-DF2": [-3.81, 0.0, 3.5, 3.5, 3.4], "r²SCAN+rVV10": [-4.15, 0.0, 3.5, 3.5, 3.4], "optB88-vdW": [-3.89, 0.0, 3.5, 3.5, 3.4], "RPBE": [-1.47, 0.0, 3.5, 2.3, 0.3]}, {"step": "RhCl(PF3)2* → Rh(PF3)2* + Cl*", "note": "Its lowest proposed path had no saddle. Any further barrier is the height of a pose on that path over the lowest one.", "rev-vdW-DF2": [-0.86, 0.0, 13.0, 13.1, 13.1], "r²SCAN+rVV10": [-0.91, 0.0, 13.0, 13.1, 13.1], "optB88-vdW": [-0.85, 0.0, 13.0, 13.1, 13.1], "RPBE": [-0.85, 0.0, 13.0, 13.1, 13.1], "log10_prefactor": 13.1}, {"step": "Rh(PF3)2* → Rh(PF3)* + PF3*", "rev-vdW-DF2": [0.05, 0.62, 6.0, 7.1, 7.9], "r²SCAN+rVV10": [-0.02, 0.59, 6.3, 7.3, 8.1], "optB88-vdW": [0.08, 0.68, 5.3, 6.6, 7.4], "RPBE": [-0.01, 0.83, 3.8, 5.3, 6.3], "bonds_at_the_saddle": "Rh–P 2.85 Å", "log10_prefactor": 12.5}, {"step": "Rh(PF3)* → Rh* + PF3*", "rev-vdW-DF2": [0.05, 1.03, 1.5, 3.4, 4.7], "r²SCAN+rVV10": [-0.01, 0.97, 2.1, 3.9, 5.1], "optB88-vdW": [0.07, 1.04, 1.3, 3.2, 4.6], "RPBE": [0.07, 1.08, 0.8, 2.9, 4.3], "bonds_at_the_saddle": "Rh–P 3.48 Å", "log10_prefactor": 12.4}, {"step": "PF3* → PF3(g)", "times": "2", "rev-vdW-DF2": [1.74, 1.74, -1.0, 2.0, 4.1], "r²SCAN+rVV10": [2.14, 2.14, -5.3, -1.6, 1.1], "optB88-vdW": [1.7, 1.7, -0.6, 2.3, 4.4], "RPBE": [1.19, 1.19, 4.8, 6.8, 8.2], "log10_prefactor": 17.3}, {"step": "Al* + Cl* → AlCl*", "times": "1/3", "rev-vdW-DF2": [-0.78, 0.17, 11.1, 11.4, 11.6], "r²SCAN+rVV10": [-0.82, 0.23, 10.4, 10.8, 11.1], "optB88-vdW": [-0.82, 0.14, 11.3, 11.6, 11.8], "RPBE": [-1.17, 0.11, 11.7, 11.9, 12.0], "bonds_at_the_saddle": "Al–Cl 2.81 Å", "log10_prefactor": 12.9}, {"step": "AlCl* + Cl* → AlCl2*", "times": "1/3", "rev-vdW-DF2": [0.09, 0.22, 10.5, 10.9, 11.2], "r²SCAN+rVV10": [0.19, 0.27, 9.9, 10.4, 10.8], "optB88-vdW": [0.02, 0.18, 10.9, 11.2, 11.4], "RPBE": [-0.03, 0.18, 10.9, 11.2, 11.5], "bonds_at_the_saddle": "Al–Cl 2.70 Å", "log10_prefactor": 12.8}, {"step": "AlCl2* + Cl* → AlCl3*, with no saddle by assumption", "times": "1/3", "note": "Many starts of AlCl3* fell apart as they relaxed on the learned potential PET-MAD, so the simulation lets it split and rejoin with no saddle, beside any path that has one. DFT didn't test that.", "reaction_energy_eV": {"rev-vdW-DF2": 0.16, "r²SCAN+rVV10": 0.18, "optB88-vdW": 0.12, "RPBE": 0.13}}, {"step": "AlCl3* → AlCl3(g)", "times": "1/3", "rev-vdW-DF2": [1.94, 1.94, -3.5, -0.1, 2.3], "r²SCAN+rVV10": [2.15, 2.15, -5.7, -1.9, 0.7], "optB88-vdW": [1.94, 1.94, -3.5, -0.1, 2.2], "RPBE": [0.94, 0.94, 7.1, 8.6, 9.7], "log10_prefactor": 16.9}, {"step": "Rh* → Rh(s)", "reaction_energy_eV": {"rev-vdW-DF2": -1.04, "r²SCAN+rVV10": -1.07, "optB88-vdW": -0.93, "RPBE": -0.76}}]}, {"dose": "Al(N(CH3)2)3", "sum": "Rh(s) + 4/3 Al(N(CH3)2)3(g) → RhAl(s) + 1/3 Al* + 4 CH3NCH2(g) + 2 H2(g)", "steps": [{"step": "Al(N(CH3)2)3(g) → Al(N(CH3)2)3*", "times": "4/3", "rev-vdW-DF2": [-2.69, 0.0, 1.7, 3.3, 4.4], "r²SCAN+rVV10": [-2.9, 0.0, 0.6, 2.4, 3.6], "optB88-vdW": [-2.85, 0.0, 1.0, 2.7, 3.9], "RPBE": [-0.83, 0.0, 4.8, 4.8, 4.7]}, {"step": "Al(N(CH3)2)3* → Al(N(CH3)2)2* + N(CH3)2*", "times": "4/3", "rev-vdW-DF2": [-0.05, 0.59, 7.1, 8.2, 8.9], "r²SCAN+rVV10": [-0.08, 0.61, 6.8, 8.0, 8.8], "optB88-vdW": [0.08, 0.61, 6.8, 7.9, 8.8], "RPBE": [0.06, 0.45, 8.5, 9.4, 10.0], "bonds_at_the_saddle": "Al–N 3.06 Å", "log10_prefactor": 13.3}, {"step": "Al(N(CH3)2)2* → Al(N(CH3)2)* + N(CH3)2*", "times": "4/3", "rev-vdW-DF2": [0.41, 0.77, 6.1, 7.5, 8.5], "r²SCAN+rVV10": [0.31, 0.7, 6.8, 8.1, 9.0], "optB88-vdW": [0.51, 0.82, 5.6, 7.0, 8.1], "RPBE": [0.2, 0.62, 7.7, 8.8, 9.6], "bonds_at_the_saddle": "Al–N 2.64 Å", "log10_prefactor": 14.3}, {"step": "Al(N(CH3)2)* → Al* + N(CH3)2*", "times": "4/3", "rev-vdW-DF2": [0.8, 1.16, -0.5, 1.6, 3.0], "r²SCAN+rVV10": [0.86, 1.26, -1.6, 0.7, 2.3], "optB88-vdW": [0.84, 1.18, -0.7, 1.4, 2.9], "RPBE": [1.44, 1.75, -6.8, -3.7, -1.4], "bonds_at_the_saddle": "Al–N 2.66 Å", "log10_prefactor": 11.7}, {"step": "N(CH3)2* → CH3NCH2* + H*", "times": "4", "rev-vdW-DF2": [-0.07, 0.59, 7.7, 8.6, 9.3], "r²SCAN+rVV10": [-0.07, 0.58, 7.8, 8.7, 9.3], "optB88-vdW": [0.02, 0.69, 6.6, 7.7, 8.5], "RPBE": [0.06, 0.69, 6.6, 7.7, 8.5], "bonds_at_the_saddle": "C–H 1.56 Å", "log10_prefactor": 13.8}, {"step": "CH3NCH2* → CH3NCH2(g)", "times": "4", "rev-vdW-DF2": [1.34, 1.34, 4.5, 6.8, 8.4], "r²SCAN+rVV10": [1.48, 1.48, 3.0, 5.6, 7.4], "optB88-vdW": [4.7, 7.0, 8.6], "RPBE": [0.33, 0.33, 13.0, 13.1, 13.1], "log10_prefactor": 18.5}, {"step": "Rh(s) + Al* → RhAl(s)", "reaction_energy_eV": {"rev-vdW-DF2": -1.54, "r²SCAN+rVV10": -1.76, "optB88-vdW": -1.51, "RPBE": -1.76}}, {"step": "2 H* → H2*", "times": "2", "rev-vdW-DF2": [0.47, 0.48, 7.8, 8.9, 9.7], "r²SCAN+rVV10": [0.49, 0.49, 7.6, 8.8, 9.6], "optB88-vdW": [0.45, 0.48, 8.0, 9.1, 9.9], "RPBE": [0.43, 0.45, 8.3, 9.3, 10.0], "bonds_at_the_saddle": "H–H 1.18 Å", "log10_prefactor": 13.2}, {"step": "H2* → H2(g)", "times": "2", "rev-vdW-DF2": [0.52, 0.52, 9.4, 10.3, 10.9], "r²SCAN+rVV10": [0.71, 0.71, 7.3, 8.5, 9.4], "optB88-vdW": [0.41, 0.41, 10.5, 11.2, 11.6], "RPBE": [0.3, 0.3, 11.7, 12.1, 12.5], "log10_prefactor": 14.8}]}]}, "competing_reactions": {"fastest_steps_of_each_reactant_and_ligand": {"RhCl(PF3)2*": [{"step": "RhCl(PF3)2* → Rh(PF3)2* + Cl*", "values": "as above"}, {"step": "RhCl(PF3)2* + Al* → Rh(PF3)2* + AlCl*", "rev-vdW-DF2": [-1.63, 0.16, 11.2, 11.4, 11.7], "r²SCAN+rVV10": [-1.73, 0.24, 10.3, 10.7, 11.0], "optB88-vdW": [-1.67, 0.15, 11.3, 11.5, 11.7], "RPBE": [-2.01, 0.24, 10.3, 10.7, 11.0], "bonds_at_the_saddle": "Rh–Cl 2.57 Å, Cl–Al 3.17 Å", "log10_prefactor": 12.8}, {"step": "RhCl(PF3)2* + H* → Rh(PF3)2* + HCl*", "note": "Its top isn't a converged saddle, but is held where a learned potential's was.", "rev-vdW-DF2": [0.66, 0.66, 7.2, 8.7, 9.4], "r²SCAN+rVV10": [0.85, 0.85, 5.2, 6.9, 8.2], "optB88-vdW": [0.59, 0.59, 7.9, 9.0, 9.7], "RPBE": [0.33, 0.6, 7.0, 8.1, 8.9], "log10_prefactor": 14.4}, {"step": "RhCl(PF3)2* → RhCl(PF3)2(g)", "rev-vdW-DF2": [3.07, 3.07, -14.4, -8.8, -5.0], "r²SCAN+rVV10": [3.34, 3.34, -17.2, -11.2, -7.0], "optB88-vdW": [3.14, 3.14, -15.1, -9.4, -5.5], "RPBE": [1.56, 1.56, 1.8, 4.5, 6.4], "log10_prefactor": 18.2}], "Al(N(CH3)2)3*": [{"step": "Al(N(CH3)2)3* → Al(N(CH3)2)2* + N(CH3)2*", "values": "as above"}, {"step": "Al(N(CH3)2)3* + RhCl(PF3)2* → Al(N(CH3)2)3Cl* + Rh(PF3)2*", "rev-vdW-DF2": [-0.65, 0.41, 7.3, 8.1, 8.7], "r²SCAN+rVV10": [-0.79, 0.39, 7.6, 8.4, 8.9], "optB88-vdW": [-0.65, 0.45, 6.9, 7.8, 8.4], "RPBE": [-0.21, 0.75, 3.8, 5.2, 6.2], "bonds_at_the_saddle": "Rh–Cl 3.28 Å, Al–Cl 2.93 Å", "log10_prefactor": 11.8}, {"step": "Al(N(CH3)2)3* → Al(N(CH3)2)3(g)", "rev-vdW-DF2": [2.69, 2.69, -9.0, -4.1, -0.7], "r²SCAN+rVV10": [2.9, 2.9, -11.2, -6.0, -2.3], "optB88-vdW": [2.85, 2.85, -10.7, -5.5, -1.9], "RPBE": [0.83, 0.83, 10.8, 12.2, 13.1], "log10_prefactor": 19.5}], "H2*": [{"step": "H2* → 2 H*", "rev-vdW-DF2": [-0.47, 0.01, 13.0, 13.1, 13.1], "r²SCAN+rVV10": [-0.49, 0.0, 13.0, 13.1, 13.1], "optB88-vdW": [-0.45, 0.03, 13.0, 13.1, 13.1], "RPBE": [-0.43, 0.02, 13.0, 13.1, 13.1], "bonds_at_the_saddle": "H–H 1.18 Å", "log10_prefactor": 13.2}, {"step": "H2* → H2(g)", "values": "as above"}, {"step": "H2* + Cl* → HCl* + H*", "rev-vdW-DF2": [1.04, -0.2, 2.1, 3.8], "r²SCAN+rVV10": [1.28, 1.51, -2.3, 0.4, 2.3], "optB88-vdW": [1.0, 1.3, 0.0, 2.3, 3.9], "RPBE": [0.75, 1.22, 0.8, 3.0, 4.5], "bonds_at_the_saddle": "H–H 1.25 Å, H–Cl 1.46 Å", "log10_prefactor": 13.7}], "PF3*": [{"step": "PF3* → PF2* + F*", "rev-vdW-DF2": [-0.2, 0.94, 3.8, 5.5, 6.7], "r²SCAN+rVV10": [-0.13, 1.13, 1.7, 3.8, 5.2], "optB88-vdW": [-0.23, 0.86, 4.6, 6.1, 7.2], "RPBE": [-0.15, 1.02, 2.8, 4.7, 6.0], "bonds_at_the_saddle": "P–F 2.62 Å", "log10_prefactor": 13.7}, {"step": "PF3* → PF3(g)", "values": "as above"}], "N(CH3)2*": [{"step": "N(CH3)2* → CH3NCH2* + H*", "values": "as above"}]}, "the_precursor_alone": {"about": "One dose and purge of the precursor on the clean face at 400 °C, in rev-vdW-DF2's simulation.", "gases_given_off_less_taken_up_per_nm2": {"PF3(g)": 60, "RhCl(PF3)2(g)": -26, "AlCl3(g)": 7.3, "[RhCl(PF3)2]2(g)": -1.9, "AlF3(g)": 0.16, "Cl2(g)": 0.085}, "left_on_each_nm2": {"Cl*": 7.8, "Rh*": 0.53, "P*": 0.16}, "one_of_its_routes": "RhCl(PF3)2(g) → Rh(s) + 2 PF3(g) + Cl*", "steps": [{"step": "RhCl(PF3)2(g) → RhCl(PF3)2*", "rev-vdW-DF2": [-3.07, 0.0, -0.9, 1.1, 2.5], "r²SCAN+rVV10": [-3.34, 0.0, -2.0, 0.2, 1.8], "optB88-vdW": [-3.14, 0.0, -1.2, 0.9, 2.3], "RPBE": [-1.56, 0.0, 2.7, 3.6, 3.6]}, {"step": "RhCl(PF3)2* → Rh(PF3)2* + Cl*", "values": "as above"}, {"step": "Rh(PF3)2* → Rh(PF3)* + PF3*", "values": "as above"}, {"step": "Rh(PF3)* + Cl* → RhCl(PF3)*", "rev-vdW-DF2": [-0.16, 0.19, 10.4, 10.7, 11.0], "r²SCAN+rVV10": [-0.15, 0.25, 9.8, 10.2, 10.6], "optB88-vdW": [-0.15, 0.17, 10.6, 10.9, 11.1], "RPBE": [-0.12, 0.19, 10.4, 10.8, 11.0], "bonds_at_the_saddle": "Rh–Cl 4.33 Å", "log10_prefactor": 12.4}, {"step": "RhCl(PF3)* → RhCl* + PF3*", "rev-vdW-DF2": [0.29, 0.82, 3.9, 5.4, 6.5], "r²SCAN+rVV10": [0.24, 0.8, 4.1, 5.6, 6.7], "optB88-vdW": [0.31, 0.81, 4.1, 5.5, 6.6], "RPBE": [0.27, 0.78, 4.4, 5.8, 6.8], "bonds_at_the_saddle": "Rh–P 3.08 Å", "log10_prefactor": 12.6}, {"step": "PF3* → PF3(g)", "times": "2", "values": "as above"}, {"step": "RhCl* → Rh* + Cl*", "rev-vdW-DF2": [-0.08, 0.11, 11.4, 11.6, 11.8], "r²SCAN+rVV10": [-0.1, 0.11, 11.5, 11.7, 11.8], "optB88-vdW": [-0.09, 0.1, 11.5, 11.7, 11.8], "RPBE": [-0.07, 0.12, 11.4, 11.6, 11.7], "bonds_at_the_saddle": "Rh–Cl 2.81 Å", "log10_prefactor": 12.6}, {"step": "Rh* → Rh(s)", "values": "as above"}]}, "by_thermodynamics": {"about": "Each reactant's most favourable overall reaction by itself or with the film, whatever its rate, among the calculated solids and this network's gases, by rev-vdW-DF2's free energy at 300 °C.", "[RhCl(PF3)2]2": {"reaction": "14/3 RhAl(s) + [RhCl(PF3)2]2(g) → 2/3 AlCl3(s) + 4 AlF3(s) + 28/9 Rh2P(s) + 4/9 RhP2(s)", "electronic energy, and free energy at 200, 300 and 400 °C with each gas at 1 bar, in eV": {"rev-vdW-DF2": [-19.89, -18.09, -17.72, -17.35], "r²SCAN+rVV10": [-21.54, -19.75, -19.38, -19.0], "optB88-vdW": [-21.25, -19.45, -19.08, -18.71], "RPBE": [-14.95, -13.16, -12.78, -12.41]}, "agreement": "The functionals agree on the sign at 300 °C, where they differ by up to 6.60 eV, or 38% of its mean size."}, "Al(N(CH3)2)3": {"reaction": "4 RhAl(s) + [Al(N(CH3)2)3]2(g) → 6 AlN(s) + 4 Rh(s) + 3 C(s) + 9 CH4(g)", "electronic energy, and free energy at 200, 300 and 400 °C with each gas at 1 bar, in eV": {"rev-vdW-DF2": [-10.12, -15.53, -16.48, -17.41], "r²SCAN+rVV10": [-10.77, -16.17, -17.12, -18.06], "optB88-vdW": [-11.02, -16.42, -17.38, -18.31], "RPBE": [-9.38, -14.78, -15.74, -16.67]}, "agreement": "The functionals agree on the sign at 300 °C, where they differ by up to 1.64 eV, or 10% of its mean size."}, "H2": "none"}, "decomposition_in_the_gas": {"method": "Single points in Gaussian bases in our DFT code, on PBE0-D3(BJ) structures, for the single steps that a search with the learned potential OrbMol-v2 found likeliest. Saddles have transition-state theory's rates, and bonds that break without one a ceiling, from rejoining at every collision. The rates are for 10 Pa of the vapour in 100 Pa of N2, and are forward ones alone, so less is lost where the products rejoin. Surfaces, chains and routes of several steps aren't counted, and can be far faster. Against 5 measured rates of silanes' and aluminium alkyls' eliminations at high pressure, the rates were off by a mean factor of 18.1 in ωB97M-V, 19.8 in PBE0-D3(BJ) and 86.0 in r²SCAN-D4. As free-energy barriers, in ωB97M-V, 8 differences between them of over 0.2 eV (0.68 on average) were 29% off, and 100% had the right sign. So ωB97M-V missed our pass mark (tenfold, with differences under 50% off and 85% right in sign). No transition metal's rate was checked, nor the slowing at low pressure. These rates aren't in the simulation.", "[RhCl(PF3)2]2": {"fastest_at_400_°C": "Rh2Cl2(PF3)4 → Rh2Cl2(PF3)3 + PF3", "log10 of a ceiling on the calculated channels' forward rate per second at 200, 300 and 400 °C": {"ωB97M-V": [-3.0, 1.0, 3.8], "PBE0-D3(BJ)": [-5.1, -0.7, 2.4], "r²SCAN-D4": [-7.0, -2.3, 1.1], "ωB97M(2)": [-5.8, -1.3, 1.9]}, "notes_on_the_results": {"doubts": ["The splitting of Rh2Cl2(PF3)4 isn't counted as decomposition. In ωB97M-V, under 0.1% of the formula units in 10 Pa are single RhCl(PF3)2 at 100 °C, and 0.626% at 400 °C. The total lacks their reactions with each other, and the oligomers' own channels, but for a neutral ligand's loss."]}}, "Al(N(CH3)2)3": {"fastest_at_400_°C": "Al(N(CH3)2)3 → AlH(N(CH3)2)2 + CH3NCH2", "doubts": ["These are the rates of the route through single Al(N(CH3)2)3 alone, and neither the vapour's rate nor a ceiling on it: at 300 °C it's mostly oligomers, which may decompose far faster by themselves.", "Some of these results are doubtful; see the notes after them."], "log10 of the calculated channels' forward rate per second at 200, 300 and 400 °C": {"ωB97M-V": [-10.5, -5.0, -1.2], "PBE0-D3(BJ)": [-9.6, -4.3, -0.5], "r²SCAN-D4": [-8.3, -3.2, 0.4], "ωB97M(2)": [-10.5, -5.0, -1.2], "CCSD(T)": [-10.8, -5.3, -1.4]}, "notes_on_the_results": {"doubts": ["The splitting of Al2(N(CH3)2)6 isn't counted as decomposition. In ωB97M-V, under 0.1% of the formula units in 10 Pa are single Al(N(CH3)2)3 at 100 °C, and 16.8% at 400 °C. The total lacks their reactions with each other, and the oligomers' own channels."]}}, "H2": {"fastest_at_400_°C": "H2 → 2 H", "log10 of a ceiling on the calculated channels' forward rate per second at 200, 300 and 400 °C": {"ωB97M-V": [-39.8, -31.6, -25.8], "PBE0-D3(BJ)": [-38.0, -30.1, -24.5], "r²SCAN-D4": [-39.4, -31.3, -25.6], "ωB97M(2)": [-39.8, -31.6, -25.8], "CCSD(T)": [-40.2, -31.9, -26.1]}}}}, "simulated_growth": {"about": "Simulated every 25 °C. Growth is the metal's atoms a nm² in the last cycle, and counts from 0.15. It's unlimited, as in chemical vapour deposition, if it's over 30 or if a dose of the precursor by itself still deposits over a quarter as much after 200 to 1,900 s of it, on the shared steps, which lack any traps or routes that this cycle's add. That deposit may then still be changing, by tenfold or more. What one reactant deposits otherwise is named at about that share, and etching is a net loss of the metal. Such rates assume an endless supply of gas. Self-limited growth needn't be saturated, since the cycle may clear the residues that stop a reactant by itself. A window is where growth is self-limited, the metal's share of the deposit is within 9 at.% of the film's, the precursor doesn't go on depositing with its residues, and no foreign solid is named. One is named only if it's favoured at the end of every dose (in unlimited growth, of the precursor's), among the elements and the incomplete set of compounds, nearly all binary, that were calculated. The face also has to hold over one atom a nm² of each of its foreign elements, even if only in whole ligands, so a solid may be favoured within a window too. Of several, the one that gains most for each of its atoms is named, though another may be more stable. Where the cycles swing, and no solid passes that test in all of them, one that passes it in over half of them is named. All four functionals put every checked deposition from a halide, a carbonyl or RuO4 too far uphill, by about half of its enthalpy's mean size, so a lack of growth, or etching, may be false even where they agree.", "doubt": "Any metal from the precursor by itself grows at this compound face's rates, though it would soon cover the face, so such growth may be false. AlCl3 or AlF3 leaves as fast as its vapour pressure in the model allows at 50 and 500 to 575 °C in r²SCAN+rVV10; 425 to 450 °C in optB88-vdW. That rate is an upper bound, and the pressure can be several powers of ten off, so any etching, onset or end of growth there is unsure. At 175 °C in rev-vdW-DF2; 175 to 200 °C in r²SCAN+rVV10; 175 °C in optB88-vdW; 375 °C in RPBE the cycles don't settle, but swing, and their mean is given. Such swings need the model's uniform layer, and may not be real. In rev-vdW-DF2 at 325 to 400 °C a dose converts or removes nearly all of the main solid in the one layer within reach, so with a deeper reach it might go on.", "rev-vdW-DF2": {"outcomes": {"50 °C": "self-limited growth, off the film's composition, with solid Rh2P favoured", "75 °C": "self-limited growth, with solid AlN favoured", "100 to 125 °C": "no growth of RhAl, with solid AlN favoured", "150 °C": "self-limited growth, with solid AlN favoured", "175 to 225 °C": "self-limited growth, with solid C favoured", "325 to 400 °C": "unlimited growth, with solid Rh2P favoured; a dose converts or removes nearly all of the main solid within reach, so the amounts may depend on that assumed depth", "425 °C": "unlimited growth, off the film's composition, with solid Rh2P favoured; a dose converts or removes nearly all of the main solid within reach, so the amounts may depend on that assumed depth", "450 to 550 °C": "unlimited growth, off the film's composition, with solid Rh2P favoured; a dose converts or removes nearly all of the main solid within reach, so the amounts may depend on that assumed depth; the co-reactant by itself, from the clean face, goes on depositing its own metal", "575 °C": "unlimited growth, off the film's composition, with solid Rh2P favoured; a dose converts or removes nearly all of the main solid within reach, so the amounts may depend on that assumed depth", "600 °C": "unlimited growth, with solid Rh2P favoured; a dose converts or removes nearly all of the main solid within reach, so the amounts may depend on that assumed depth", "625 to 650 °C": "unlimited growth, with solid Rh2P favoured"}, "°C": [100, 150, 200, 250, 300, 350, 400], "Rh in a cycle": [0.079, 1.8, 13, 19, 30, 62, 65], "Al in a cycle": [0.079, 1.8, 13, 19, 30, 68, 88], "Rh from the precursor alone": [0, 0, 0, 0, 0, 0.025, 0.21], "atoms from Al(N(CH3)2)3 alone, in one dose after a long exposure of the clean face": [0, 0, 0, 0.0083, 0.05, 0.55, 3.9], "still_changing_in_the_last_cycle": "50 to 100 and 150 °C", "where_the_layer_swings_from_cycle_to_cycle_so_that_the_last_ones'_mean_is_given": "175 °C"}, "r²SCAN+rVV10": {"outcomes": {"50 °C": "self-limited growth, off the film's composition, with solid AlF3 favoured", "75 °C": "self-limited growth, off the film's composition, with solid Rh2P favoured", "100 to 125 °C": "no growth of RhAl, with solid AlN favoured", "150 °C": "self-limited growth, with solid AlN favoured", "175 to 250 °C": "self-limited growth, with solid C favoured", "400 °C": "unlimited growth, with solid Rh2P favoured", "425 to 450 °C": "unlimited growth, with solid Rh2P favoured; a dose converts or removes nearly all of the main solid within reach, so the amounts may depend on that assumed depth", "475 to 500 °C": "unlimited growth, off the film's composition, with solid Rh2P favoured; a dose converts or removes nearly all of the main solid within reach, so the amounts may depend on that assumed depth", "525 °C": "unlimited growth, off the film's composition, with solid Rh2P favoured; a dose converts or removes nearly all of the main solid within reach, so the amounts may depend on that assumed depth; the co-reactant by itself, from the clean face, goes on depositing its own metal", "550 °C": "unlimited growth, with solid Rh2P favoured; a dose converts or removes nearly all of the main solid within reach, so the amounts may depend on that assumed depth; the co-reactant by itself, from the clean face, goes on depositing its own metal", "575 to 650 °C": "unlimited growth, with solid Rh2P favoured; a dose converts or removes nearly all of the main solid within reach, so the amounts may depend on that assumed depth"}, "°C": [100, 150, 200, 250, 300, 350, 400], "Rh in a cycle": [0.047, 0.4, 5.0, 14, 17, 23, 51], "Al in a cycle": [0.047, 0.4, 5.0, 14, 17, 24, 58], "Rh from the precursor alone": [0, 0, 0, 0.03, 0, 0, 0.011], "atoms from Al(N(CH3)2)3 alone, in one dose after a long exposure of the clean face": [0, 0, 0, 0, 0.0086, 0.032, 0.31], "still_changing_in_the_last_cycle": "75, 150 and 275 °C", "where_the_layer_swings_from_cycle_to_cycle_so_that_the_last_ones'_mean_is_given": "175 to 200 °C"}, "optB88-vdW": {"outcomes": {"50 to 75 °C": "self-limited growth, off the film's composition, with solid Rh2P favoured", "100 °C": "no growth of RhAl", "125 to 150 °C": "self-limited growth, with solid AlN favoured", "175 to 275 °C": "self-limited growth, with solid C favoured", "300 °C": "unlimited growth, with solid Rh2P favoured", "325 to 500 °C": "unlimited growth, with solid Rh2P favoured; a dose converts or removes nearly all of the main solid within reach, so the amounts may depend on that assumed depth", "525 to 600 °C": "unlimited growth, off the film's composition, with solid Rh2P favoured; a dose converts or removes nearly all of the main solid within reach, so the amounts may depend on that assumed depth", "625 °C": "unlimited growth, with solid Rh2P favoured; a dose converts or removes nearly all of the main solid within reach, so the amounts may depend on that assumed depth", "650 °C": "unlimited growth, with solid Rh2P favoured"}, "°C": [100, 150, 200, 250, 300, 350, 400], "Rh in a cycle": [0.11, 1.4, 9.3, 15, 40, 62, 63], "Al in a cycle": [0.11, 1.4, 9.3, 16, 40, 68, 72], "Rh from the precursor alone": [0, 0, 0, 0, 0, 0.032, 0.26], "atoms from Al(N(CH3)2)3 alone, in one dose after a long exposure of the clean face": [0, 0, 0, 0.023, 0.0091, 0.23, 1.6], "still_changing_in_the_last_cycle": "100, 150 and 225 °C", "where_the_layer_swings_from_cycle_to_cycle_so_that_the_last_ones'_mean_is_given": "175 °C"}, "RPBE": {"outcomes": {"50 to 75 °C": "no growth of RhAl, with solid Rh2P favoured", "100 °C": "self-limited growth, off the film's composition, with solid Rh2P favoured", "125 to 175 °C": "self-limited growth, off the film's composition", "200 to 275 °C": "self-limited growth, off the film's composition, with solid C favoured", "300 to 325 °C": "self-limited growth, off the film's composition", "400 °C": "self-limited growth; a dose converts or removes nearly all of the main solid within reach, so the amounts may depend on that assumed depth", "425 to 600 °C": "unlimited growth; a dose converts or removes nearly all of the main solid within reach, so the amounts may depend on that assumed depth", "625 to 650 °C": "unlimited growth, off the film's composition; a dose converts or removes nearly all of the main solid within reach, so the amounts may depend on that assumed depth"}, "°C": [100, 150, 200, 250, 300, 350, 400], "Rh in a cycle": [0.53, 0.92, 3.5, 12, 14, 10, 28], "Al in a cycle": [0, 0, 0, 0.021, 10, 28], "Rh from the precursor alone": [0, 0, 0, 0.022, 0.0078, 0.041, 0.18], "still_changing_in_the_last_cycle": "100 to 150 °C", "where_the_layer_swings_from_cycle_to_cycle_so_that_the_last_ones'_mean_is_given": "350 to 375 and 425 to 475 °C", "at_75_°C_where_the_cycles_give_no_growth": {"left_on_each_nm2": {"Al(N(CH3)2)*": 4.4, "Rh(PF3)*": 3.3, "CH3NC*": 0.18, "Rh*": 0.17}, "most_limiting_step": "Rh(PF3)* → Rh* + PF3*, in the dose and purge of Al(N(CH3)2)3. Its barrier on the bare face is 1.08 eV. Made ten times faster both ways, it raises the growth a few cycles later from 0.063 to 0.57, the most of 13 tried that pile up no residue. Over the last 20 of 200 more cycles the mean growth is 0.44 with that haste, and 0.062 without. It makes a bare adatom, which real growth may not need."}}, "rev-vdW-DF2, if a metal atom can join or leave the film with one halogen, as at a kink": {"50 °C": "self-limited growth, off the film's composition, with solid Rh2P favoured", "75 °C": "self-limited growth, with solid AlN favoured", "100 to 125 °C": "no growth of RhAl, with solid AlN favoured", "150 to 225 °C": "self-limited growth, with solid C favoured", "325 to 400 °C": "unlimited growth, with solid Rh2P favoured; a dose converts or removes nearly all of the main solid within reach, so the amounts may depend on that assumed depth", "425 °C": "unlimited growth, off the film's composition, with solid Rh2P favoured; a dose converts or removes nearly all of the main solid within reach, so the amounts may depend on that assumed depth", "450 to 550 °C": "unlimited growth, off the film's composition, with solid Rh2P favoured; a dose converts or removes nearly all of the main solid within reach, so the amounts may depend on that assumed depth; the co-reactant by itself, from the clean face, goes on depositing its own metal", "575 °C": "unlimited growth, off the film's composition, with solid Rh2P favoured; a dose converts or removes nearly all of the main solid within reach, so the amounts may depend on that assumed depth", "600 °C": "unlimited growth, with solid Rh2P favoured; a dose converts or removes nearly all of the main solid within reach, so the amounts may depend on that assumed depth", "625 to 650 °C": "unlimited growth, with solid Rh2P favoured"}}, "one_simulated_cycle": {"about": "Cycle 100 of rev-vdW-DF2's simulation at 275 °C, on each nm². Only the largest amounts are given.", "doses": [{"dose": "[RhCl(PF3)2]2", "gases_given_off_less_taken_up": {"PF3(g)": 41, "[RhCl(PF3)2]2(g)": -8.5, "AlCl3(g)": 6.2, "RhCl(PF3)2(g)": -3.6, "CH3NCH2(g)": 0.23, "Al(N(CH3)2)Cl2(g)": 0.12, "H2(g)": 0.12}, "left_after_its_purge": {"P*": 7.7, "AlCl3*": 0.42, "Cl*": 0.27, "Rh*": 0.2}, "change_in_solids": {"Rh(s)": 18, "RhAl(s)": 2.2, "Rh2Al5(s)": -0.024}}, {"dose": "Al(N(CH3)2)3", "gases_given_off_less_taken_up": {"CH3NCH2(g)": 74, "H2(g)": 45, "Al(N(CH3)2)3(g)": -23, "HCN(g)": 4.0, "[Al(N(CH3)2)3]2(g)": -2.8, "C2H2(g)": 1.6, "Al(N(CH3)2)2Cl(g)": 1.6}, "left_after_its_purge": {"P*": 7.7, "Al*": 4.6, "Al(N(CH3)2)*": 4.5, "C2*": 0.23}, "change_in_solids": {"RhAl(s)": 18, "Rh(s)": -18, "Rh2Al5(s)": 0.043}}, {"dose": "H2", "gases_given_off_less_taken_up": {"HN(CH3)2(g)": 3.0, "H2(g)": -1.4, "HCN(g)": 0.86, "CH4(g)": 0.85, "CH3NCH2(g)": 0.27, "C2H4(g)": 0.23, "C2H2(g)": 0.0058}, "left_after_its_purge": {"Al*": 8.4, "P*": 7.7, "Al(N(CH3)2)*": 0.36}, "change_in_solids": {"RhAl(s)": -0.13, "Rh2Al5(s)": 0.046}}], "atoms_still_piling_up_in_each_cycle": {"H": 0.0064, "P": 0.005}}, "simulated_window_up_to_400_°C": {"rev-vdW-DF2": "250 to 300 °C", "r²SCAN+rVV10": "275 to 375 °C", "optB88-vdW": "none", "RPBE": "350 to 400 °C", "agreement": "The functionals disagree on whether there is one.", "rev-vdW-DF2, if every adsorbate crowds every other": "400 °C", "rev-vdW-DF2, if a metal atom can join or leave the film with one halogen, as at a kink": "250 to 300 °C", "solids_within_a_cycle": "At 275 °C rev-vdW-DF2 favours solid Rh2P after [RhCl(PF3)2]2, by 0.67 eV an atom; and C after Al(N(CH3)2)3, by 1.48 eV an atom; and AlP after H2, by 0.10 eV an atom. The model keeps such atoms on top, for another dose to remove, so a real film may be less pure, or that solid.", "self-limited growth, without the window's other conditions": {"rev-vdW-DF2": "50 to 75 and 150 to 300 °C", "r²SCAN+rVV10": "50 to 75 and 150 to 375 °C", "optB88-vdW": "50 to 75 and 125 to 275 °C", "RPBE": "100 to 400 °C"}}}